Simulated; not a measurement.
{"formula": "Hf2MnFe", "space_group": "P4/mmm", "property": "optical response and colour of a metal", "method": {"name": "r²SCAN", "program": "dft", "known_error": "In our tests on 21 metals, its reflectance near 633 nm missed the measured one by 4 percentage points in the median, but by 19 to 28 in copper, TiN and AuAl₂, and in an earlier test by 38 in VN."}, "notes": ["The spectrum is that of independent particles, without local fields or spin–orbit coupling. The free electrons' damping isn't calculated, but taken as 0.1 eV. The transitions between bands are smeared by 0.1 eV, and their lifetimes, which would smooth peaks and dips, are left out.", "A reflectance is a flat surface's at normal incidence, and the colour is that of its mirror reflection in daylight. They and ε are means over polarisations. The film is free-standing and has that mean ε, and the sunlight is AM1.5G. The sphere is far smaller than the wavelength, and a value for a range is a mean over photon energy. The dip is the lowest clear local minimum from 390 to 750 nm, and its place is only rough.", "These are the figures of the magnetic order that is given, and can change much with that order. The plasma energy and colour can be far off if the moments are false.", "The lowest plasmon is taken as the first energy at which ε₁ rises through zero with an ε₂ under 2, or under 5 if that zero is sharp. The strongest peak of energy loss can lie far higher. Over 8 eV ε₁ often grazes zero, so the plasmon can be many eV wide, and another zero could have counted. Its energy hasn't been tested against measurement.", "The remaining notes are on the crystal's structure and ground state.", "r²SCAN puts the magnetic metals Cr, Fe and Co too low in energy beside many of their compounds, so one that has been made can seem unstable, most of all where that element is among its competing phases.", "r²SCAN can give a metal moments that are too large, or that the real one lacks, and can choose the wrong order."], "structure": {"cell": {"a": 4.567, "c": 3.241}, "sites": [["Hf", "2e", 0, 0.5, 0.5], ["Mn", "1a", 0, 0, 0], ["Fe", "1c", 0.5, 0.5, 0]], "relaxed_in": "r²SCAN", "starting_structure": "a calculated one from the Alexandria database"}, "values": {"unscreened_plasma_energy_of_free_electrons_eV": 5.78, "least_unscreened_plasma_energy_over_polarisations_eV": 5.62, "polarisation_of_plasmon_and_onset": "none, as they are those of the mean ε", "lowest_plasmon_eV": 18.01, "interband_onset_eV": null, "reflectance_percent": {"450 nm": 43, "550 nm": 38, "633 nm": 38, "650 nm": 39}, "permittivity_at_633_nm": {"ε1": 1.4, "ε2": 9.1}, "dip_in_reflectance": {"wavelength_nm": 600, "reflectance_percent": 37}, "interband_ε2": {"0.5 eV": 39, "0.75 eV": 31, "1 eV": 17, "1.25 eV": 14, "1.5 eV": 12, "2 eV": 8.8, "3 eV": 14, "5 eV": 11}, "colour_CIELAB": {"L*": 68, "a*": 1, "b*": -6, "C*": 6}, "sunlight_absorbed_by_an_opaque_piece_percent": 43, "daylight_through_a_10_nm_film_percent": 39, "width_of_hyperbolic_range_eV": 0.0, "absorption_of_a_small_sphere_in_water_um2_per_um3": {"400 to 700 nm": 16, "700 to 1350 nm": 8.8}, "mean_interband_ε2_from_800_to_2500_nm": 22}, "ground_state": {"method": "r²SCAN", "program": "dft", "energy_above_hull_meV_per_atom": 126, "magnetic_order": "ferromagnetic"}, "notes_on_the_results": {"notes": ["The free electrons' plasma energy is 5.78 eV (5.6 across c and 6.1 along c). The mean ε₁ first rises through zero at 1.88 eV, but with an ε₂ of 9.0 that is too damped to count as a plasmon. The lowest zero that is sharp, or has little loss, is the plasmon at 18.01 eV.", "Up to 8 eV, the mean ε₂ of the transitions between bands has a local peak of 14 at 3.0 eV. It is already over 1 at 0.3 eV, the lowest energy that is looked at, so no onset is given. A clear window, in which it stays under 1 just above the plasmon, is looked for only where the plasmon lies under 5 eV.", "Between 0.5 and 5 eV, a small sphere of it in water absorbs with its most prominent peak at 1.79 eV, where its cross-section for each volume is 21 μm² per μm³ and ε is −2.0 + 8.9i. By 5 eV that cross-section has risen further, to 44. The sphere's plasmon needs ε₁ near −3.5 and a small ε₂.", "From 4.70 eV to 4.98 eV, ε₁ is negative for one polarisation and positive for another, and that is the widest of several such stretches. But to count as hyperbolic it has to be larger in size than ε₂ in both, and no such range is 0.05 eV wide. Within that stretch it comes nearest at 4.84 eV, where ε is 0.58 + 11i across c and −0.26 + 11i along c.", "The remaining notes are on the crystal's structure and ground state.", "Another structure of this formula, one built by analogy with a form of Hf₂TcFe, in space group Fm-3m, lies 11 meV per atom below the crystal."]}, "run_times": {"this_property": ["r²SCAN single point with independent-particle optics (4 atoms, 3,146 k-points, 1,573-point k-mesh for the optics, 86 bands, k·p interpolation between the k-points, spin-polarised): 2.9 min on 4 vCPUs (Intel Xeon)."]}}